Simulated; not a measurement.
{"formula": "Sb2Se3", "space_group": "Pnma", "property": "the optical frequencies, with the atoms that move in each", "method": {"name": "lattice dynamics at Γ, starting from the crystal as relaxed in BLYP", "program": "our DFT code", "run_in": "BLYP", "as_run": ["Our DFT code calculated the vibrations at Γ by perturbation theory in BLYP, for the relaxed crystal."], "in_general": "The harmonic frequencies at the zone centre of the primitive cell are calculated in the ground state's own method and magnetic order, for a metal or an insulator. They leave out the longitudinal shift, anharmonicity and the rest of the zone, so they can't show that a crystal is stable. Against 15 or more crystals' measurements, r²SCAN's and HSE06's highest frequency was typically 2 or 3% off, more if soft. Our DFT code gives the force constants, or VASP the forces on displaced atoms, from which our own scripts take them. The scripts impose the crystal's symmetry and the acoustic sum rule, and find the modes."}, "notes": ["Our DFT code calculated the vibrations at Γ by perturbation theory in BLYP, for the relaxed crystal."], "caution": "Some of these results are doubtful; see the notes after them.", "structure": {"cell": {"a": 19.69, "b": 4.136, "c": 11.587}, "sites": [["Sb", "4c", 0.0376, 0.25, 0.1556], ["Sb", "4c", 0.4107, 0.25, 0.9606], ["Se", "4c", 0.0301, 0.25, 0.6379], ["Se", "4c", 0.1422, 0.25, 0.3153], ["Se", "4c", 0.4066, 0.25, 0.5334]], "relaxed_in": "BLYP", "starting_structure": "a measured one from the Crystallography Open Database"}, "values": {"lowest_optical_vibration_at_Γ_in_cm⁻¹": -1, "highest_vibration_at_Γ_without_the_longitudinal_shift_in_cm⁻¹": 220}, "notes_on_the_results": {"notes": ["Optical vibrations at Γ in cm⁻¹, each with the element that has the largest share of its kinetic energy: 1i (51% Sb), 2 (51% Sb), 2 (51% Sb), 27 (70% Sb), 27 (70% Sb), 32 (58% Se), 32 (58% Se), 39 (83% Sb), 39 (83% Sb), 42 (80% Sb), 42 (80% Sb), 48 (75% Sb), 48 (75% Sb), 49 (64% Sb), 49 (63% Sb), 50 (59% Sb), 51 (59% Sb), 63 (64% Se), 63 (64% Se), 67 (65% Se), 67 (65% Se), 75 (66% Se), 75 (66% Se), 81 (62% Se), 81 (64% Se), 83 (70% Se), 83 (71% Se), 88 (100% Se), 88 (100% Se), 90 (79% Se), 90 (78% Se), 103 (98% Se), 103 (98% Se), 111 (88% Se), 111 (88% Se), 117 (88% Se), 118 (89% Se), 127 (86% Se), 127 (86% Se), 131 (71% Se), 131 (71% Se), 131 (69% Se), 131 (69% Se), 156 (75% Se), 156 (75% Se), 168 (61% Se), 169 (61% Se), 170 (52% Sb), 171 (52% Sb), 191 (58% Se), 191 (57% Se), 197 (62% Se), 197 (61% Se), 204 (59% Se), 204 (59% Se), 219 (57% Se), 220 (57% Se). In a polar crystal these are the transverse frequencies.", "The lowest frequency is too near zero to tell whether the crystal would distort, since for such a vibration a real one under 20 cm⁻¹ can't be told from an imaginary one.", "By site, the lowest vibration's kinetic energy is 25% Sb2, 25% Sb1, 16% Se1, 16% Se3 and 16% Se2.", "With an imaginary vibration, no element's frequency in step with its copies is given, nor the root mean square of all."], "on_the_method": {"caveats": ["The lowest frequency is too near zero to tell whether the crystal would distort, since for such a vibration a real one under 20 cm⁻¹ can't be told from an imaginary one.", "Its layers, chains or molecules are all but unbound in this functional, so its volume probably depends on where the relaxation stopped."]}}, "run_times": {"this_calculation": ["Our DFT code, BLYP DFPT Γ-point phonons with their ground state, 2 runs (20 atoms): 11 min (24 k-points) and 69 min (108 k-points) on 16 vCPUs."]}}